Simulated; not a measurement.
{"formula": "HoMgIn", "space_group": "P-62m", "property": "electric field gradients and quadrupole couplings", "method": {"name": "r²SCAN", "program": "our DFT code", "known_error": "In our tests on 74 crystals, 83 quadrupole couplings of various elements lay typically 10% from the measured ones, and within 25% four times in five, though small ones can be far off."}, "notes": ["The gradients are for atoms at rest. Vzz is the tensor's principal value of largest size. A coupling is the size of eQVzz/h, for the isotope's tabulated quadrupole moment Q (Stone, IAEA, INDC(NDS)-0833, 2021). A site's number counts its element's sites in the structure's order.", "Spin–orbit coupling is left out, which can move the gradients at and beside In. In our tests it moved some heavy elements' by next to nothing, and Bi's in Bi₂Se₃ by over half.", "In our tests on five metals of lanthanides with 4f in the core, each relaxed in both codes, our DFT code's and VASP's gradients at atoms other than the lanthanide and Pt differed by up to a quarter, and small ones and their asymmetries by more.", "Any hyperfine field from the 4f moments of Ho is left out.", "The remaining notes are on the crystal's structure and ground state.", "Ho is calculated as trivalent, with its 4f electrons held in the core, so their moment and levels are left out. Its PAW file is pslibrary's, regenerated with an added f projector that was set by agreement with VASP."], "caution": "Some of these results are doubtful; see the notes after them.", "structure": {"cell": {"a": 7.469, "c": 4.644}, "sites": [["Ho", "3f", 0.4349, 0, 0], ["Mg", "3g", 0.7585, 0, 0.5], ["In", "1a", 0, 0, 0], ["In", "2d", "1/3", "2/3", 0.5]], "relaxed_in": "r²SCAN", "starting_structure": "a calculated one from the Materials Project"}, "values": {"sites": {"Ho": {"Vzz_1e21_V_per_m2": null}, "Mg": {"Vzz_1e21_V_per_m2": 0.24, "asymmetry": 0.37, "isotope": "25Mg", "quadrupole_coupling_size_MHz": 1.16, "highest_NQR_line_MHz": 0.34}, "In1": {"Vzz_1e21_V_per_m2": -3.33, "asymmetry": 0.0, "Vzz_axis": "along c", "isotope": "115In", "quadrupole_coupling_size_MHz": 62.2, "highest_NQR_line_MHz": 10.4}, "In2": {"Vzz_1e21_V_per_m2": -7.16, "asymmetry": 0.0, "Vzz_axis": "along c", "isotope": "115In", "quadrupole_coupling_size_MHz": 134, "highest_NQR_line_MHz": 22.3}}}, "ground_state": {"method": "r²SCAN", "program": "our DFT code", "energy_above_hull_meV_per_atom": 0, "magnetic_order_without_4f_moments": "none"}, "notes_on_the_results": {"notes": ["In 10²¹ V/m², Vzz comes out as −12.0 (asymmetry 0.92) at Ho. That isn't given as a value, since the 4f electrons are frozen as a round shell, which leaves out their own gradient.", "By Löwdin's projections, In1's p orbital along the axis of Vzz holds 1.26 electrons, and the two across it 1.11 each on average; In2's p orbital along the axis of Vzz holds 1.06 electrons, and the two across it 1.05 each on average. These counts move charge from anions to cations, so they compare only between sites with like neighbours, and to about 0.03 electron. In our tests an imbalance of under 0.2 electron followed the gradient poorly.", "At Mg, a coarser mesh of k-points may change the gradient by up to a quarter, or by 0.04 × 10²¹ V/m² where it is small.", "Where the asymmetry is near 1, Vzz's sign and axis say little.", "The remaining notes are on the crystal's structure and ground state.", "Learned potentials relaxed some other structures of this formula and put them higher, and DFT didn't calculate them, so one may still be lower."]}, "run_times": {"this_property": ["Our DFT code, r²SCAN single point with electric field gradients (9 atoms, 2,178 k-points): 17 s on 16 vCPUs (AMD EPYC).", "Our DFT code, r²SCAN single point with electric field gradients (9 atoms, 1,134 k-points): 45 s on 4 vCPUs (AMD EPYC).", "Our DFT code, r²SCAN single point (9 atoms, 539 k-points): 28 s on 4 vCPUs (AMD EPYC).", "Together these used 9.4 vCPU-minutes."]}}